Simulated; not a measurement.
{"material": "amorphous Ge₃₃S₃₇Se₃₀", "family": "infrared chalcogenide glasses", "design": {"base": "S", "second": "Se", "second_percent": 30, "third": "Ge", "third_percent": 33, "fourth": null, "fourth_percent": 0}, "nominal_atomic_percent": {"Ge": 33.0, "S": 37.0, "Se": 30.0}, "method": "One cell of this glass, which learned potentials quenched from the melt and DFT then relaxed. One cell's values scatter about the glass's. The melts were cooled under a load, which was chosen to bring six trial glasses near their measured densities. So fast a quench leaves more disorder than a real glass has, and the composition may really crystallise or unmix. VASP then calculated the cells in r²SCAN+rVV10 at one k-point, without spin. A cell counts as relaxed if no force is over 0.15 eV/Å. A learned potential proposes how the ions follow a strain or a field, and directions in which it slides are pinned. That can leave one cell's modulus a fifth too high. The moduli are Voigt's averages, an upper bound. Neighbours are counted within 0.4 Å of the sum of their covalent radii but not across four-membered rings, and their means are over the atoms. The mean bond length averages each kind of bond's median. The formation energy is from the elements' crystals and molecules, whose runs had their own cutoff and k-meshes, with no correction. The electrons' responses are plain r²SCAN's. The spectrum is of independent electrons on a finer mesh, with the empty bands raised by HSE06's shift. Tauc's line is fitted where α is 100,000 to 400,000 per cm. The index is at 1550 nm, from that spectrum alone. The index leaves out the defects' absorption, below the Tauc gap or under 0.25 eV in r²SCAN. A nearly gapless cell's index can be a fifth from the others'.", "check_against_measurements": {"summary": "Against measurements on chalcogenide films and glasses, this method's mean error, and its root-mean-square error in a change, were: density 3% low and 4% (32 cases, and 1 with no value); Young's modulus 14% low and 20% (32 cases); index 7% high and 11% (18 cases); dielectric constant κ 4% high and 24% (8 cases, and 2 with no value); Tauc gap 22% low and 29% (27 cases). Over amorphous materials of all sorts, they were 1% high and 2% for 50 bond lengths, and 1% high and 13% for 53 coordination numbers. Between like materials the Tauc gap did no better than predicting no change. There were too few cases to judge dielectric constant κ. No formation energy or thermal conductivity was compared.", "properties": {"density": {"bar": "met", "least_change_taken_as_resolved": "10%"}, "Young's modulus": {"bar": "missed, with an error in a change of 20%, against a bar of 13% and 44% for predicting no change", "least_change_taken_as_resolved": "22%"}, "refractive index": {"bar": "missed, with an error in a change of 11%, against a bar of 3.5% and 22% for predicting no change", "least_change_taken_as_resolved": "13%"}, "mean bond length": {"bar": "missed, with an error in a change of 2.7% among films, against a bar of 2% and 22% for predicting no change", "least_change_taken_as_resolved": "4%"}, "mean coordination number": {"bar": "missed, with an error in a change of 13% (15% among films), against a bar of 10% and 69% for predicting no change", "least_change_taken_as_resolved": "17%"}}, "failed": {"Tauc gap, between like materials": "an error in a change of 29%, against a bar of 9% and 24% for predicting no change"}}, "atoms_in_the_cell": {"Ge": 33, "S": 37, "Se": 30}, "density_g_per_cm3": 3.535, "youngs_modulus_gpa": 21.27, "mean_coordination": 2.68, "mean_bond_length_angstrom": 2.303, "formation_energy_ev_per_atom": -0.246, "static_dielectric_constant": 7.603, "refractive_index": 2.315, "tauc_gap_ev": 1.845, "bulk_modulus_gpa": 15.372, "shear_modulus_gpa": 8.378, "electronic_dielectric_constant": 5.392, "hse06_gap_between_levels_at_gamma_ev": 1.633, "failures": [], "structure_from_the_learned_potential": {"cubic_cell_side_angstrom": 14.022, "positions_angstrom": {"Ge": [[8.064, 5.492, 10.236], [11.701, 11.56, 8.052], [10.355, 12.383, 9.995], [0.407, 9.648, 0.997], [6.348, 3.374, 3.092], [10.712, 3.927, 7.779], [6.738, 12.316, 10.56], [11.669, 9.261, 5.192], [4.993, 6.104, 9.792], [6.757, 10.224, 13.772], [12.724, 6.752, 7.518], [8.163, 8.226, 4.373], [0.09, 4.77, 12.756], [13.574, 12.007, 10.672], [0.028, 13.93, 7.83], [3.965, 2.955, 4.693], [11.428, 10.834, 2.079], [8.87, 12.361, 1.576], [11.475, 5.801, 10.678], [1.891, 12.746, 13.465], [2.388, 2.079, 12.111], [2.132, 6.48, 7.212], [11.847, 2.903, 0.801], [5.7, 8.795, 5.785], [6.322, 13.596, 7.204], [8.947, 0.919, 7.895], [5.272, 8.121, 2.394], [3.138, 0.019, 6.04], [2.047, 7.087, 1.076], [5.884, 8.473, 11.406], [0.485, 1.953, 5.067], [9.09, 3.438, 1.808], [4.706, 0.461, 12.341]], "S": [[7.336, 7.288, 2.5], [4.09, 12.92, 13.811], [13.046, 6.597, 12.053], [8.518, 11.456, 13.481], [12.632, 3.104, 12.753], [13.517, 10.606, 8.936], [13.488, 8.34, 6.16], [13.557, 0.125, 9.973], [0.492, 6.021, 8.648], [12.711, 10.769, 3.928], [3.709, 2.082, 6.719], [1.77, 0.299, 4.265], [5.031, 13.031, 5.453], [11.075, 12.917, 1.426], [7.373, 13.614, 2.272], [1.587, 8.542, 13.462], [7.114, 8.07, 13.17], [5.259, 4.717, 4.557], [1.793, 3.707, 4.191], [12.393, 13.087, 6.594], [9.94, 1.783, 0.576], [8.494, 11.078, 10.05], [5.314, 12.466, 8.884], [4.115, 8.335, 4.288], [6.923, 7.532, 9.557], [7.179, 7.153, 6.076], [12.269, 9.454, 0.523], [4.211, 6.545, 1.188], [4.24, 2.402, 13.346], [3.317, 0.71, 10.607], [10.49, 2.003, 6.725], [9.336, 10.364, 2.568], [6.851, 0.133, 11.829], [9.527, 5.771, 11.851], [12.597, 1.924, 4.0], [4.784, 1.749, 3.045], [5.457, 10.707, 11.774]], "Se": [[1.46, 5.778, 4.93], [8.528, 12.956, 6.684], [7.203, 10.349, 4.837], [10.283, 10.059, 6.911], [1.033, 8.292, 2.838], [2.356, 8.875, 7.118], [4.537, 9.231, 7.813], [6.757, 1.832, 7.794], [8.459, 2.916, 4.021], [2.051, 12.7, 7.617], [6.11, 4.438, 11.057], [8.469, 4.739, 8.051], [1.6, 11.312, 11.595], [0.718, 0.78, 13.242], [11.588, 11.793, 11.932], [6.98, 4.07, 0.918], [5.245, 10.363, 1.539], [11.902, 5.056, 6.108], [3.724, 7.546, 11.147], [13.517, 1.638, 1.959], [1.02, 4.919, 0.89], [4.107, 5.26, 7.806], [10.995, 4.876, 1.772], [0.214, 2.23, 7.36], [9.757, 0.633, 10.12], [11.13, 7.522, 9.09], [1.633, 4.06, 11.078], [1.072, 11.873, 1.491], [11.828, 3.625, 9.825], [10.431, 7.567, 4.113]]}}, "structure_relaxed_by_dft": {"cubic_cell_side_angstrom": 14.088, "positions_angstrom": {"Ge": [[8.058, 5.279, 10.139], [11.69, 11.581, 8.213], [10.286, 12.51, 10.105], [0.447, 9.714, 0.998], [6.354, 3.335, 3.197], [10.85, 3.791, 7.714], [6.637, 12.564, 10.773], [11.741, 9.307, 5.247], [5.104, 6.194, 9.954], [6.804, 10.408, 13.656], [12.798, 6.714, 7.51], [8.263, 8.19, 4.233], [0.009, 4.795, 12.788], [13.574, 12.16, 10.86], [14.085, 13.954, 7.916], [3.975, 2.903, 4.804], [11.514, 10.941, 2.13], [8.924, 12.485, 1.628], [11.478, 5.7, 10.641], [1.856, 12.935, 13.689], [2.285, 2.116, 12.233], [2.211, 6.399, 7.316], [11.889, 2.924, 0.879], [5.817, 8.701, 5.688], [6.309, 13.616, 7.25], [8.993, 0.897, 7.797], [5.411, 8.164, 2.246], [3.122, 14.049, 6.129], [2.126, 7.168, 0.984], [6.032, 9.105, 10.827], [0.47, 1.934, 5.122], [9.11, 3.391, 1.925], [4.683, 0.61, 12.592]], "S": [[7.484, 7.314, 2.305], [3.995, 13.279, 0.125], [13.033, 6.591, 12.009], [8.571, 11.736, 13.577], [12.558, 3.163, 12.861], [13.51, 10.676, 9.175], [13.553, 8.349, 6.191], [13.597, 0.176, 10.05], [0.492, 6.042, 8.693], [12.806, 10.814, 3.99], [3.707, 2.016, 6.834], [1.761, 0.264, 4.344], [4.983, 12.985, 5.528], [11.178, 13.04, 1.537], [7.47, 13.727, 2.45], [1.605, 8.652, 13.476], [7.219, 8.459, 12.745], [5.238, 4.688, 4.646], [1.809, 3.679, 4.26], [12.441, 13.045, 6.702], [9.999, 1.748, 0.705], [8.394, 11.288, 10.168], [5.281, 12.621, 8.994], [4.242, 8.309, 4.157], [7.102, 7.173, 9.377], [7.317, 7.047, 5.906], [12.366, 9.593, 0.536], [4.284, 6.583, 1.072], [4.105, 2.598, 13.468], [3.274, 0.675, 10.837], [10.646, 1.858, 6.644], [9.418, 10.434, 2.542], [6.811, 0.414, 11.917], [9.546, 5.521, 11.773], [12.653, 1.889, 4.038], [4.818, 1.678, 3.18], [5.317, 11.247, 12.06]], "Se": [[1.575, 5.76, 4.997], [8.517, 12.924, 6.728], [7.333, 10.305, 4.812], [10.335, 10.055, 6.993], [1.095, 8.305, 2.798], [2.461, 8.772, 7.008], [4.653, 9.088, 7.724], [6.814, 1.832, 7.633], [8.462, 2.939, 4.155], [2.02, 12.721, 7.716], [6.098, 4.281, 11.009], [8.612, 4.47, 7.971], [1.523, 11.465, 11.827], [0.579, 0.839, 13.363], [11.552, 12.071, 12.084], [6.989, 3.964, 1.007], [5.407, 10.411, 1.493], [12.037, 5.002, 6.069], [3.859, 7.724, 11.123], [13.61, 1.674, 1.994], [1.064, 4.991, 0.805], [4.075, 5.16, 8.038], [11.012, 4.851, 1.917], [0.187, 2.185, 7.417], [9.737, 0.716, 10.065], [11.115, 7.411, 9.036], [1.484, 4.0, 11.086], [1.12, 11.919, 1.622], [12.027, 3.572, 9.748], [10.574, 7.643, 4.049]]}}, "run_times": ["melt and quench on a learned NEP in LAMMPS, and an anneal on PET-MAD-S 1.6, 6 runs (100 atoms): 720 to 1,235 s each on 4 vCPUs (AMD EPYC, Intel Xeon).", "r²SCAN+rVV10 relaxation in VASP, 6 runs (100 atoms): 229 to 3,378 s each on 16 vCPUs (AMD EPYC, Intel Xeon).", "r²SCAN response to a field in VASP, 4 runs (100 atoms): 1,514 to 2,104 s each on 16 vCPUs (AMD EPYC).", "r²SCAN+rVV10 force constants in VASP, 4 runs (100 atoms): 497 to 1,105 s each on 16 vCPUs (AMD EPYC, Intel Xeon).", "r²SCAN+rVV10 elastic constants in VASP, 6 runs (100 atoms): 899 to 1,704 s each on 16 vCPUs (AMD EPYC).", "HSE06 levels in VASP, 4 runs (100 atoms): 143 to 253 s each on 16 vCPUs (AMD EPYC, Intel Xeon).", "r²SCAN optical spectrum in VASP, 4 runs (100 atoms): 354 to 770 s each on 16 vCPUs (AMD EPYC, Intel Xeon)."]}